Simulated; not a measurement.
{"material": "amorphous Zr₀.₉Y₀.₁O₁.₉₅ on Si", "family": "amorphous insulators on silicon, germanium and other cubic channels", "design": {"channel": "Si", "host": "Zr", "guest": "Y", "share": 0.1, "nitrogen": 0}, "what": "one periodic stack of amorphous Zr₀.₉Y₀.₁O₁.₉₅ and Si(001), with two interfaces", "formula": "Y4Zr34O90Si88", "method": "A stack is periodic, with two abrupt interfaces on Si(001), and has no native oxide, interlayer, hydrogen or fixed charge. The insulator has just enough extra anions to take the electrons of the faces' cut bonds. The insulator was melted and quenched between the faces by the learned potential PET-MAD, with every mass set to 25 u, under restraints that keep the channel whole, its back bonds free of anions, the anions apart and the film unpolarised. Then r²SCAN relaxed it for up to about eight steps at one k-point, with the channel's inner planes held, and lined up the two sides by the potentials at their atoms. The insulator's edges are medians over 6 cells of the glass alone, which PET-MAD quenched and r²SCAN relaxed. They are from PBE0 with 1/ε∞ of exact exchange, in one snapshot of PET-MAD's zero-point and 300 K vibrations. The channel's edges are HSE06's at r²SCAN's lattice, with the valence edge raised as spin–orbit coupling raises r²SCAN's. The code is our DFT code, but for the channel's lattice and spin–orbit shift and the glass's ε∞, which are VASP's.", "check_against_measurements": {"summary": "This method failed its check, against internal photoemission from one group on 12 channels and photoemission from seven groups on silicon. Between channels, a change in the insulator's conduction edge over the channel's valence edge was 0.68 eV off (root mean square), where 0.5 was allowed and predicting no change gives 0.70. A change of insulator was 0.69 eV off for electrons, against 0.64, and 0.87 for holes, against 0.92. Without silica, both were about twice as far off as predicting no change. Against internal photoemission, the conduction edges of insulators other than silica lay 0.5 eV too low on silicon, on average, and 0.5 eV too high on germanium. Barriers for holes were 0.7 eV too high on average, and Al₂O₃'s and HfO₂'s on silicon 0.9 to 2.3 eV too high. Nine of the alloy channels weren't compared, SiGe among them. The channel's gap, which the barrier for electrons subtracts, is unchecked, as are the density, the permittivity and the bonds.", "properties": {}}, "caveats": ["The potential feels no long-range field, and it sets where the ions near the interface end up, and so the interface's dipole. Melting eight pairs again in r²SCAN moved their mean barriers by up to 0.7 eV, and the standard errors leave that out.", "A stack has a gap if r²SCAN gives it over 0.3 eV at its one k-point. The others are averaged in, and the mean is unsound if they are the majority.", "By our own rule, a cell is partly crystallised if its cations' strongest Bragg peak is over half a perfect crystal's. Glassy ones have 0.15 to 0.4 of it, and some lie between.", "The hybrid's gaps of these glasses can miss those of real films by about 2 eV either way. Silica's is 9.9 eV against a measured 8.9 (Afanas'ev and Stesmans, 2000)."], "why_null": "On silicon, melts by this potential put the conduction edges of Al₂O₃, AlN and ZrO₂ 0.9 to 1.7 eV below those from internal photoemission, so such melts' barriers are left null where the cations are mostly Al or mostly Zr.", "against_photoemission": "This very pair wasn't compared. In the check's ZrO₂ on Si, the insulator's conduction edge over the channel's valence edge is 0.57 eV below the median of 3 series of measurements (whose values span 1.0 eV), and the barrier for holes is 0.30 eV above the median of 3 series of measurements (whose values span 0.6 eV). This design may miss by another amount.", "this_stack": {"electron_barrier_ev": null, "hole_barrier_ev": null, "r2scan_gap_at_one_k_point_ev": 1.088}, "mean_of_all_stacks": {"electron_barrier_ev": null, "hole_barrier_ev": null, "percent_with_a_gap": 100.0}, "partly_crystallised": false, "strongest_bragg_peak_of_the_cations": 0.222, "mean_atom_of_the_channel_faces": {"bonds_to_insulator_anions": 2.0, "bonds_to_insulator_cations": 0.0, "bonds_along_the_face": 0.0, "share_with_under_four_bonds": 0.0}, "largest_force_left_ev_angstrom": 0.09, "quench_ps": 13.8, "structure_from_learned_potential": {"lattice_angstrom": [[10.88, 0.0, 0.0], [0.0, 10.88, 0.0], [0.0, 0.0, 30.363]], "sites_fractional": [["Si", 0.9846, 0.9732, 0.458], ["Si", 0.2663, 0.2658, 0.4481], ["Si", 0.0117, 0.5068, 0.4412], ["Si", 0.2158, 0.716, 0.4512], ["Si", 0.5141, 0.0131, 0.4485], ["Si", 0.7244, 0.2201, 0.4547], ["Si", 0.4667, 0.48, 0.4574], ["Si", 0.7717, 0.7749, 0.4443], ["Si", 0.1291, 0.3702, 0.4004], ["Si", 0.3737, 0.1231, 0.404], ["Si", 0.122, 0.8724, 0.4075], ["Si", 0.3716, 0.621, 0.4073], ["Si", 0.6214, 0.3764, 0.4112], ["Si", 0.8775, 0.1205, 0.4101], ["Si", 0.6245, 0.8778, 0.4023], ["Si", 0.8725, 0.6259, 0.4009], ["Si", 0.9965, 0.2445, 0.3602], ["Si", 0.2471, 0.9971, 0.3604], ["Si", 0.0013, 0.7518, 0.3584], ["Si", 0.2521, 0.5011, 0.358], ["Si", 0.5019, 0.2518, 0.3607], ["Si", 0.7531, 0.0036, 0.3594], ["Si", 0.4971, 0.747, 0.3605], ["Si", 0.7436, 0.4959, 0.3605], ["Si", 0.125, 0.125, 0.3135], ["Si", 0.375, 0.375, 0.3135], ["Si", 0.125, 0.625, 0.3135], ["Si", 0.375, 0.875, 0.3135], ["Si", 0.625, 0.125, 0.3135], ["Si", 0.875, 0.375, 0.3135], ["Si", 0.625, 0.625, 0.3135], ["Si", 0.875, 0.875, 0.3135], ["Si", 0.0, 0.0, 0.2687], ["Si", 0.25, 0.25, 0.2687], ["Si", 0.0, 0.5, 0.2687], ["Si", 0.25, 0.75, 0.2687], ["Si", 0.5, 0.0, 0.2687], ["Si", 0.75, 0.25, 0.2687], ["Si", 0.5, 0.5, 0.2687], ["Si", 0.75, 0.75, 0.2687], ["Si", 0.125, 0.375, 0.2239], ["Si", 0.375, 0.125, 0.2239], ["Si", 0.125, 0.875, 0.2239], ["Si", 0.375, 0.625, 0.2239], ["Si", 0.625, 0.375, 0.2239], ["Si", 0.875, 0.125, 0.2239], ["Si", 0.625, 0.875, 0.2239], ["Si", 0.875, 0.625, 0.2239], ["Si", 0.0, 0.25, 0.1792], ["Si", 0.25, 0.0, 0.1792], ["Si", 0.0, 0.75, 0.1792], ["Si", 0.25, 0.5, 0.1792], ["Si", 0.5, 0.25, 0.1792], ["Si", 0.75, 0.0, 0.1792], ["Si", 0.5, 0.75, 0.1792], ["Si", 0.75, 0.5, 0.1792], ["Si", 0.125, 0.125, 0.1344], ["Si", 0.375, 0.375, 0.1344], ["Si", 0.125, 0.625, 0.1344], ["Si", 0.375, 0.875, 0.1344], ["Si", 0.625, 0.125, 0.1344], ["Si", 0.875, 0.375, 0.1344], ["Si", 0.625, 0.625, 0.1344], ["Si", 0.875, 0.875, 0.1344], ["Si", 0.9983, 0.0074, 0.0885], ["Si", 0.2485, 0.251, 0.0892], ["Si", 0.0004, 0.5044, 0.0903], ["Si", 0.2469, 0.7522, 0.0893], ["Si", 0.5021, 0.0023, 0.0871], ["Si", 0.7532, 0.2452, 0.0876], ["Si", 0.4999, 0.5043, 0.0903], ["Si", 0.7459, 0.7528, 0.0885], ["Si", 0.1305, 0.3865, 0.0458], ["Si", 0.3762, 0.1331, 0.0431], ["Si", 0.1267, 0.8855, 0.0453], ["Si", 0.3782, 0.6326, 0.045], ["Si", 0.6262, 0.3788, 0.0474], ["Si", 0.8863, 0.1319, 0.0376], ["Si", 0.6282, 0.8776, 0.0396], ["Si", 0.8767, 0.6299, 0.0458], ["Si", 0.9943, 0.2973, 0.9953], ["Si", 0.2676, 0.9922, 0.9988], ["Si", 0.9889, 0.7713, 0.0028], ["Si", 0.277, 0.4901, 0.0006], ["Si", 0.484, 0.2816, 0.001], ["Si", 0.7831, 0.9765, 0.9953], ["Si", 0.4709, 0.7756, 0.9973], ["Si", 0.7684, 0.4848, 0.0037], ["O", 0.2437, 0.7708, 0.6892], ["O", 0.3579, 0.2689, 0.701], ["O", 0.0678, 0.3652, 0.8573], ["O", 0.0131, 0.4359, 0.7303], ["O", 0.5327, 0.0105, 0.8923], ["O", 0.7047, 0.5016, 0.8662], ["Zr", 0.1889, 0.9997, 0.8877], ["O", 0.6706, 0.7672, 0.8968], ["O", 0.0027, 0.6297, 0.8714], ["Zr", 0.9388, 0.5489, 0.6763], ["Zr", 0.3599, 0.5669, 0.8091], ["O", 0.6516, 0.1143, 0.7869], ["Zr", 0.5408, 0.8273, 0.7569], ["O", 0.7033, 0.7126, 0.4866], ["O", 0.5215, 0.8815, 0.8225], ["O", 0.2184, 0.5315, 0.677], ["Zr", 0.4438, 0.9698, 0.5598], ["O", 0.3032, 0.2983, 0.8771], ["O", 0.568, 0.3452, 0.6809], ["O", 0.5707, 0.2241, 0.8585], ["Zr", 0.5036, 0.3452, 0.7448], ["O", 0.6943, 0.5433, 0.9627], ["O", 0.0631, 0.7162, 0.9614], ["Zr", 0.124, 0.7896, 0.7389], ["O", 0.2578, 0.9275, 0.5658], ["O", 0.2194, 0.4181, 0.7909], ["O", 0.5182, 0.785, 0.6906], ["O", 0.9673, 0.9075, 0.7629], ["O", 0.0522, 0.8765, 0.8897], ["Zr", 0.665, 0.4576, 0.6434], ["O", 0.8836, 0.8652, 0.9807], ["O", 0.3798, 0.4848, 0.733], ["O", 0.4004, 0.2192, 0.7829], ["O", 0.1377, 0.3154, 0.6579], ["O", 0.8148, 0.2685, 0.9026], ["Zr", 0.3805, 0.6419, 0.6933], ["O", 0.7133, 0.8942, 0.7492], ["O", 0.3065, 0.0652, 0.8393], ["O", 0.8165, 0.0623, 0.8597], ["O", 0.0096, 0.5178, 0.6186], ["O", 0.6165, 0.1166, 0.4617], ["Zr", 0.7106, 0.5033, 0.8026], ["O", 0.8757, 0.8675, 0.4679], ["Zr", 0.7215, 0.2029, 0.5691], ["Zr", 0.1376, 0.7067, 0.5547], ["O", 0.9133, 0.1519, 0.7779], ["O", 0.9713, 0.7006, 0.7155], ["O", 0.7753, 0.8333, 0.5834], ["Zr", 0.9028, 0.9285, 0.6242], ["O", 0.7605, 0.2423, 0.5065], ["Zr", 0.1718, 0.1076, 0.5458], ["O", 0.1069, 0.6125, 0.4599], ["Zr", 0.7777, 0.6921, 0.5446], ["O", 0.5155, 0.5856, 0.6483], ["Zr", 0.0452, 0.5275, 0.8184], ["Zr", 0.9169, 0.2358, 0.8528], ["O", 0.224, 0.5564, 0.8637], ["Zr", 0.6591, 0.1642, 0.9094], ["O", 0.7706, 0.8752, 0.6644], ["Zr", 0.6448, 0.7623, 0.6383], ["O", 0.7461, 0.0155, 0.9453], ["O", 0.509, 0.8091, 0.59], ["Zr", 0.4994, 0.0847, 0.8239], ["O", 0.3942, 0.7011, 0.7623], ["Y", 0.2028, 0.9122, 0.6356], ["O", 0.8762, 0.3887, 0.9881], ["Zr", 0.143, 0.7039, 0.9028], ["O", 0.9535, 0.4295, 0.4826], ["Zr", 0.2009, 0.4568, 0.6128], ["Zr", 0.8331, 0.7534, 0.7632], ["Zr", 0.7939, 0.0106, 0.7949], ["O", 0.3676, 0.3676, 0.4646], ["Zr", 0.2264, 0.2358, 0.8211], ["O", 0.8817, 0.5954, 0.793], ["O", 0.0409, 0.8148, 0.5993], ["O", 0.2254, 0.5381, 0.9522], ["O", 0.8403, 0.1017, 0.6075], ["O", 0.6955, 0.369, 0.754], ["O", 0.6179, 0.3329, 0.5962], ["O", 0.3713, 0.8863, 0.9886], ["O", 0.2435, 0.7524, 0.5025], ["O", 0.7672, 0.6201, 0.6633], ["O", 0.3724, 0.4122, 0.6018], ["O", 0.1516, 0.6631, 0.7858], ["Y", 0.8433, 0.878, 0.8934], ["O", 0.8806, 0.3732, 0.8072], ["O", 0.1013, 0.2951, 0.5725], ["O", 0.5605, 0.2298, 0.9597], ["O", 0.8262, 0.3957, 0.6768], ["O", 0.4912, 0.5386, 0.5051], ["O", 0.8225, 0.837, 0.8236], ["O", 0.084, 0.1329, 0.8543], ["O", 0.1545, 0.5163, 0.5485], ["O", 0.376, 0.3811, 0.9843], ["O", 0.4608, 0.9957, 0.7526], ["O", 0.0432, 0.0115, 0.5054], ["Zr", 0.9891, 0.2297, 0.6253], ["O", 0.2047, 0.2021, 0.4904], ["Zr", 0.2093, 0.3823, 0.7189], ["O", 0.6674, 0.597, 0.5845], ["Zr", 0.9849, 0.4376, 0.5462], ["O", 0.5757, 0.0898, 0.5844], ["O", 0.2164, 0.0393, 0.951], ["O", 0.9414, 0.1856, 0.6929], ["O", 0.2678, 0.6589, 0.5994], ["O", 0.4662, 0.9594, 0.4958], ["Zr", 0.1859, 0.3963, 0.9083], ["Y", 0.4541, 0.5937, 0.5715], ["Y", 0.4421, 0.2307, 0.6246], ["O", 0.1629, 0.1986, 0.751], ["O", 0.3426, 0.0494, 0.661], ["O", 0.6631, 0.6649, 0.7698], ["O", 0.344, 0.14, 0.569], ["O", 0.0778, 0.2958, 0.9502], ["O", 0.2892, 0.8332, 0.8893], ["O", 0.1967, 0.9656, 0.7434], ["Zr", 0.3306, 0.0899, 0.7247], ["O", 0.0324, 0.9446, 0.6779], ["O", 0.5133, 0.4615, 0.8], ["Zr", 0.0332, 0.0608, 0.7316], ["O", 0.4659, 0.6414, 0.8611], ["Zr", 0.8711, 0.3133, 0.7389], ["Zr", 0.483, 0.8354, 0.8849], ["Zr", 0.6124, 0.5999, 0.9078], ["O", 0.8667, 0.332, 0.5855], ["O", 0.9475, 0.6297, 0.542], ["O", 0.4884, 0.7195, 0.9479], ["O", 0.0774, 0.0737, 0.6062]]}, "structure_after_r2scan": {"lattice_angstrom": [[10.88, 0.0, 0.0], [0.0, 10.88, 0.0], [0.0, 0.0, 30.363]], "sites_fractional": [["Si", 0.9831, 0.9714, 0.4552], ["Si", 0.2659, 0.2644, 0.4472], ["Si", 0.0106, 0.5059, 0.4397], ["Si", 0.2156, 0.7131, 0.4496], ["Si", 0.5145, 0.0122, 0.447], ["Si", 0.7241, 0.2184, 0.4526], ["Si", 0.4674, 0.4771, 0.4555], ["Si", 0.7708, 0.7737, 0.442], ["Si", 0.1287, 0.3691, 0.4001], ["Si", 0.3729, 0.1219, 0.4037], ["Si", 0.123, 0.8708, 0.407], ["Si", 0.3722, 0.6194, 0.407], ["Si", 0.6217, 0.3748, 0.4108], ["Si", 0.8772, 0.1202, 0.4093], ["Si", 0.6236, 0.8772, 0.4012], ["Si", 0.8715, 0.6243, 0.3999], ["Si", 0.9963, 0.2443, 0.3595], ["Si", 0.2469, 0.9965, 0.3598], ["Si", 0.0012, 0.751, 0.3579], ["Si", 0.2516, 0.5004, 0.3577], ["Si", 0.5015, 0.2508, 0.3603], ["Si", 0.7528, 0.0033, 0.3587], ["Si", 0.4963, 0.7459, 0.3597], ["Si", 0.7428, 0.4946, 0.3597], ["Si", 0.125, 0.125, 0.3135], ["Si", 0.375, 0.375, 0.3135], ["Si", 0.125, 0.625, 0.3135], ["Si", 0.375, 0.875, 0.3135], ["Si", 0.625, 0.125, 0.3135], ["Si", 0.875, 0.375, 0.3135], ["Si", 0.625, 0.625, 0.3135], ["Si", 0.875, 0.875, 0.3135], ["Si", 0.0, 0.0, 0.2687], ["Si", 0.25, 0.25, 0.2687], ["Si", 0.0, 0.5, 0.2687], ["Si", 0.25, 0.75, 0.2687], ["Si", 0.5, 0.0, 0.2687], ["Si", 0.75, 0.25, 0.2687], ["Si", 0.5, 0.5, 0.2687], ["Si", 0.75, 0.75, 0.2687], ["Si", 0.125, 0.375, 0.2239], ["Si", 0.375, 0.125, 0.2239], ["Si", 0.125, 0.875, 0.2239], ["Si", 0.375, 0.625, 0.2239], ["Si", 0.625, 0.375, 0.2239], ["Si", 0.875, 0.125, 0.2239], ["Si", 0.625, 0.875, 0.2239], ["Si", 0.875, 0.625, 0.2239], ["Si", 0.0, 0.25, 0.1792], ["Si", 0.25, 0.0, 0.1792], ["Si", 0.0, 0.75, 0.1792], ["Si", 0.25, 0.5, 0.1792], ["Si", 0.5, 0.25, 0.1792], ["Si", 0.75, 0.0, 0.1792], ["Si", 0.5, 0.75, 0.1792], ["Si", 0.75, 0.5, 0.1792], ["Si", 0.125, 0.125, 0.1344], ["Si", 0.375, 0.375, 0.1344], ["Si", 0.125, 0.625, 0.1344], ["Si", 0.375, 0.875, 0.1344], ["Si", 0.625, 0.125, 0.1344], ["Si", 0.875, 0.375, 0.1344], ["Si", 0.625, 0.625, 0.1344], ["Si", 0.875, 0.875, 0.1344], ["Si", 0.999, 0.0061, 0.0881], ["Si", 0.2491, 0.2501, 0.0888], ["Si", 0.0016, 0.5027, 0.0901], ["Si", 0.2475, 0.7511, 0.0891], ["Si", 0.5017, 0.0013, 0.0868], ["Si", 0.7528, 0.2446, 0.0874], ["Si", 0.5003, 0.5029, 0.0898], ["Si", 0.7464, 0.7517, 0.0886], ["Si", 0.1298, 0.3835, 0.0446], ["Si", 0.3749, 0.1305, 0.042], ["Si", 0.1266, 0.8826, 0.0446], ["Si", 0.3763, 0.6294, 0.044], ["Si", 0.6253, 0.3767, 0.0464], ["Si", 0.8848, 0.1295, 0.0368], ["Si", 0.6271, 0.8746, 0.0392], ["Si", 0.8763, 0.6277, 0.0459], ["Si", 0.9924, 0.2934, 0.995], ["Si", 0.2677, 0.9873, 0.998], ["Si", 0.9879, 0.7678, 0.0029], ["Si", 0.2753, 0.4867, 0.9992], ["Si", 0.4822, 0.2793, 0.0001], ["Si", 0.7816, 0.9724, 0.9954], ["Si", 0.4705, 0.7721, 0.9968], ["Si", 0.77, 0.4826, 0.0038], ["O", 0.2433, 0.7595, 0.6874], ["O", 0.3547, 0.2561, 0.6991], ["O", 0.0666, 0.3546, 0.855], ["O", 0.0094, 0.4209, 0.7295], ["O", 0.5292, 0.002, 0.8911], ["O", 0.6979, 0.4898, 0.8662], ["Zr", 0.1873, 0.99, 0.887], ["O", 0.6704, 0.7592, 0.8955], ["O", 0.0055, 0.6181, 0.8712], ["Zr", 0.9344, 0.5365, 0.6753], ["Zr", 0.3623, 0.5568, 0.809], ["O", 0.6503, 0.0999, 0.7848], ["Zr", 0.5415, 0.815, 0.7564], ["O", 0.6995, 0.7118, 0.4839], ["O", 0.5214, 0.8724, 0.8216], ["O", 0.2151, 0.5219, 0.6756], ["Zr", 0.4395, 0.9626, 0.5579], ["O", 0.2989, 0.2883, 0.8753], ["O", 0.5652, 0.3324, 0.6781], ["O", 0.5727, 0.2125, 0.856], ["Zr", 0.5018, 0.3325, 0.7427], ["O", 0.6975, 0.5419, 0.9623], ["O", 0.0581, 0.7088, 0.9609], ["Zr", 0.1205, 0.7784, 0.7362], ["O", 0.2539, 0.9222, 0.564], ["O", 0.2183, 0.407, 0.7887], ["O", 0.5196, 0.7713, 0.6901], ["O", 0.9659, 0.8946, 0.7618], ["O", 0.052, 0.8657, 0.8892], ["Zr", 0.6633, 0.4451, 0.6406], ["O", 0.8829, 0.8619, 0.9799], ["O", 0.3797, 0.4718, 0.7303], ["O", 0.3985, 0.206, 0.7809], ["O", 0.1322, 0.3083, 0.6558], ["O", 0.812, 0.2572, 0.903], ["Zr", 0.3801, 0.6304, 0.6924], ["O", 0.7149, 0.8792, 0.7491], ["O", 0.3039, 0.055, 0.8375], ["O", 0.8133, 0.0525, 0.859], ["O", 0.0039, 0.5095, 0.6172], ["O", 0.6163, 0.1152, 0.4614], ["Zr", 0.708, 0.4867, 0.803], ["O", 0.8742, 0.8662, 0.4654], ["Zr", 0.7159, 0.1958, 0.566], ["Zr", 0.1306, 0.6979, 0.5516], ["O", 0.9114, 0.137, 0.7753], ["O", 0.9663, 0.6865, 0.7151], ["O", 0.7733, 0.8266, 0.5808], ["Zr", 0.8988, 0.9205, 0.6219], ["O", 0.7627, 0.2427, 0.5045], ["Zr", 0.1661, 0.1034, 0.5442], ["O", 0.1046, 0.6117, 0.4592], ["Zr", 0.7688, 0.6851, 0.5421], ["O", 0.5114, 0.5726, 0.6464], ["Zr", 0.0502, 0.5206, 0.818], ["Zr", 0.9133, 0.2251, 0.8534], ["O", 0.2241, 0.5459, 0.8619], ["Zr", 0.6542, 0.1553, 0.9092], ["O", 0.7671, 0.8648, 0.662], ["Zr", 0.6416, 0.7515, 0.6366], ["O", 0.7419, 0.0083, 0.945], ["O", 0.5044, 0.8017, 0.5891], ["Zr", 0.4974, 0.0741, 0.8225], ["O", 0.3961, 0.6882, 0.7614], ["Y", 0.1996, 0.9002, 0.6332], ["O", 0.8771, 0.3878, 0.9864], ["Zr", 0.1441, 0.6941, 0.9037], ["O", 0.9512, 0.4259, 0.4804], ["Zr", 0.1933, 0.4509, 0.6111], ["Zr", 0.8333, 0.7384, 0.7653], ["Zr", 0.7935, 0.9979, 0.7944], ["O", 0.3669, 0.3662, 0.4636], ["Zr", 0.223, 0.2249, 0.8197], ["O", 0.8816, 0.5772, 0.7934], ["O", 0.0363, 0.8072, 0.5963], ["O", 0.2233, 0.5325, 0.9498], ["O", 0.8343, 0.0949, 0.6048], ["O", 0.6912, 0.3601, 0.7509], ["O", 0.6097, 0.3254, 0.5928], ["O", 0.372, 0.8829, 0.986], ["O", 0.2437, 0.7458, 0.5014], ["O", 0.7646, 0.6077, 0.6603], ["O", 0.3636, 0.4041, 0.599], ["O", 0.1501, 0.6539, 0.7836], ["Y", 0.8427, 0.8704, 0.8948], ["O", 0.865, 0.3515, 0.8067], ["O", 0.0906, 0.2862, 0.5706], ["O", 0.5553, 0.228, 0.9575], ["O", 0.824, 0.3826, 0.675], ["O", 0.4937, 0.5347, 0.5037], ["O", 0.8241, 0.8256, 0.8244], ["O", 0.0816, 0.1214, 0.8529], ["O", 0.1448, 0.507, 0.5467], ["O", 0.375, 0.3789, 0.9822], ["O", 0.4593, 0.982, 0.7503], ["O", 0.0401, 0.0098, 0.503], ["Zr", 0.9813, 0.2218, 0.6241], ["O", 0.2045, 0.1993, 0.4896], ["Zr", 0.2068, 0.3708, 0.7168], ["O", 0.6606, 0.5899, 0.5826], ["Zr", 0.9754, 0.4293, 0.5443], ["O", 0.5714, 0.083, 0.582], ["O", 0.2144, 0.0327, 0.9499], ["O", 0.9379, 0.1721, 0.691], ["O", 0.2591, 0.6505, 0.5968], ["O", 0.4651, 0.9553, 0.494], ["Zr", 0.1827, 0.3859, 0.9075], ["Y", 0.4477, 0.5843, 0.5697], ["Y", 0.4371, 0.2241, 0.6224], ["O", 0.161, 0.187, 0.7487], ["O", 0.3369, 0.0375, 0.6598], ["O", 0.6642, 0.6507, 0.7701], ["O", 0.339, 0.1331, 0.5677], ["O", 0.0721, 0.2876, 0.9485], ["O", 0.2883, 0.8238, 0.888], ["O", 0.194, 0.9534, 0.7417], ["Zr", 0.3278, 0.077, 0.7234], ["O", 0.031, 0.9288, 0.6766], ["O", 0.511, 0.4478, 0.7986], ["Zr", 0.0304, 0.048, 0.7298], ["O", 0.4658, 0.6337, 0.8597], ["Zr", 0.8667, 0.2996, 0.7377], ["Zr", 0.482, 0.8268, 0.8846], ["Zr", 0.6116, 0.5926, 0.9084], ["O", 0.8565, 0.3276, 0.5853], ["O", 0.9379, 0.6211, 0.54], ["O", 0.488, 0.7137, 0.9473], ["O", 0.0704, 0.0652, 0.6052]]}, "definitions": "The barrier for holes is the channel's valence edge less the insulator's, and that for electrons is the insulator's conduction edge less the channel's. By our own rule, the glass's valence edge passes over one filled level for every 20 anions, which in oxides usually puts it 0.2 to 0.7 eV under the highest, and with nitrogen can put it further. Its conduction edge passes over up to as many empty levels that are spread over fewer than ten atoms.", "run_times": ["r²SCAN and HSE06 on the channel's crystal in our DFT code (8 atoms): 26 s on 16 vCPUs (Intel Xeon).", "melt, quench and vibrations of the glass with PET-MAD, 6 runs (103 atoms): 875 to 2,463 s each on 4 vCPUs (AMD EPYC, Intel Xeon).", "r²SCAN relaxation of the glass in our DFT code, 6 runs (103 atoms): 186 to 377 s each on 16 vCPUs (AMD EPYC).", "levels of the glass in our DFT code, once with HSE06 and twice with dielectric-dependent PBE0, 6 runs (103 atoms): 260 to 349 s each on 16 vCPUs (AMD EPYC, Intel Xeon).", "melt and quench of the insulator on the channel with PET-MAD, 10 runs (216 atoms): 528 to 1,448 s each on 16 vCPUs (AMD EPYC, Intel Xeon).", "r²SCAN relaxation of the stack in our DFT code, 10 runs (216 atoms): 92 to 184 s each on 16 vCPUs (AMD EPYC, Intel Xeon)."]}